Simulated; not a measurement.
{"formula": "AgVF6", "space_group": "C2/m", "property": "phonon spectrum", "method": {"name": "harmonic phonons by finite displacements in r²SCAN", "program": "Our DFT code for the forces and phonopy 4.13 for the interpolation, with our own scripts for the force constants and sums", "known_error": "In our tests of r²SCAN, 11 of 136 crystals with a measured structure had an imaginary mode, and in 7 crystals whose lowest mode was at 20i to 73i cm⁻¹, VASP's lay within 9 cm⁻¹ of it."}, "notes": ["The force constants are from frozen waves at 6 distinct wavevectors, on a superlattice that is at least 10 Å across.", "The LO–TO splitting is from Born charges and ε∞ found by perturbation theory in our DFT code with r²SCAN.", "The optical frequencies at Γ are without the shift of the longitudinal modes.", "The zone's boundary is listed only where a wave doubles the cell.", "The dispersion's lines are in the reciprocal axes of the conventional cell, and run from Γ up to the wave that doubles the primitive cell. A point with * is interpolated, which is least sure for the lowest branches, and can make a real mode imaginary. At ζ = 0 the longitudinal modes have their shift for that direction. A mode with * that lies below the lowest calculated one may be the interpolation's own error.", "A negative frequency is an imaginary one.", "Wavevectors q are in the reciprocal axes of the conventional cell.", "The remaining notes are on the crystal's structure and ground state.", "r²SCAN puts Cu's and Ag's filled d levels too high, so such a compound's gap is typically 1 to 2 eV too narrow, and can close."], "caution": "Some of these results are doubtful; see the notes after them.", "structure": {"cell": {"a": 8.079, "b": 6.165, "c": 5.184, "beta": 116.81}, "sites": [["Ag", "2a", 0, 0, 0], ["V", "2d", 0, 0.5, 0.5], ["F", "4i", 0.271, 0, 0.4714], ["F", "8j", 0.0702, 0.2954, 0.7736]], "relaxed_in": "r²SCAN", "starting_structure": "a calculated one, made by putting other elements into a structure from the Materials Project or the Crystallography Open Database and relaxing it with the learned potential PET-OMat"}, "values": {"has_imaginary_modes": true, "most_imaginary_frequency_cm-1": -32, "most_imaginary_at": "Γ", "highest_frequency_cm-1": 722, "optical_frequencies_at_gamma_cm-1": [-32, 79, 87, 90, 105, 125, 140, 186, 186, 292, 294, 308, 321, 322, 322, 518, 522, 608, 625, 628, 640], "highest_longitudinal_frequency_at_gamma_cm-1": 717, "frequencies_at_zone_boundary_cm-1": {"q = (1/2, 1/2, 0)": [-30, 36, 50, 51, 60, 92, 98, 115, 144, 146, 161, 195, 290, 304, 308, 316, 321, 330, 525, 538, 603, 613, 638, 722], "q = (1, 0, 0)": [-28, 8, 27, 47, 72, 75, 87, 110, 121, 147, 171, 201, 299, 305, 309, 309, 328, 332, 505, 551, 631, 640, 661, 669], "q = (1/2, 1/2, 1/2)": [13, 29, 43, 44, 74, 94, 103, 107, 120, 135, 175, 195, 292, 301, 311, 316, 324, 334, 524, 549, 611, 630, 646, 679], "q = (0, 0, 1/2)": [24, 36, 55, 56, 68, 73, 92, 121, 129, 145, 180, 184, 289, 301, 305, 321, 322, 328, 526, 531, 618, 620, 637, 710], "q = (1, 0, 1/2)": [32, 33, 63, 64, 70, 88, 94, 120, 134, 138, 162, 164, 302, 303, 304, 313, 332, 337, 543, 545, 599, 624, 636, 690]}, "dispersion_cm-1": {"(ζ, 0, 0)": {"ζ = 0": [-32, 0, 0, 0, 87, 88, 95, 105, 125, 140, 186, 189, 294, 294, 308, 321, 322, 332, 518, 522, 609, 625, 640, 711], "ζ = 1/4*": [-35, 17, 26, 38, 84, 84, 89, 107, 132, 142, 183, 189, 293, 295, 309, 320, 326, 333, 516, 525, 613, 630, 639, 704], "ζ = 1/3*": [-35, 21, 31, 47, 80, 81, 88, 108, 134, 142, 179, 192, 293, 296, 309, 319, 328, 333, 514, 527, 617, 634, 638, 700], "ζ = 1/2*": [-33, 24, 35, 52, 77, 83, 88, 110, 132, 144, 172, 196, 294, 298, 310, 317, 330, 333, 511, 533, 625, 635, 643, 689], "ζ = 3/4*": [-30, 15, 32, 43, 74, 83, 95, 110, 119, 146, 170, 200, 297, 302, 309, 312, 329, 333, 506, 545, 631, 636, 656, 675], "ζ = 1": [-28, 8, 27, 47, 72, 75, 87, 110, 121, 147, 171, 201, 299, 305, 309, 309, 328, 332, 505, 551, 631, 640, 661, 669]}, "(0, ζ, 0)": {"ζ = 0": [-32, 0, 0, 0, 79, 87, 90, 111, 125, 141, 186, 196, 292, 305, 308, 321, 322, 322, 518, 522, 608, 628, 640, 717], "ζ = 1/4*": [-38, 22, 31, 40, 66, 82, 99, 108, 134, 142, 182, 192, 292, 304, 308, 317, 322, 323, 525, 525, 604, 632, 640, 712], "ζ = 1/3*": [-39, 27, 38, 51, 60, 85, 93, 112, 136, 142, 180, 191, 293, 304, 308, 315, 323, 324, 527, 528, 603, 636, 640, 708], "ζ = 1/2*": [-37, 26, 48, 54, 65, 83, 90, 118, 129, 144, 175, 193, 294, 304, 309, 311, 324, 325, 527, 532, 607, 638, 646, 697], "ζ = 3/4*": [-32, 12, 47, 52, 66, 79, 92, 113, 121, 146, 171, 199, 297, 306, 307, 310, 327, 329, 513, 544, 628, 633, 662, 675], "ζ = 1": [-28, 8, 27, 47, 72, 75, 87, 110, 121, 147, 171, 201, 299, 305, 309, 309, 328, 332, 505, 551, 631, 640, 661, 669]}, "(0, 0, ζ)": {"ζ = 0": [-32, 0, 0, 0, 79, 87, 100, 105, 125, 140, 186, 186, 294, 296, 308, 321, 322, 328, 518, 522, 619, 625, 640, 702], "ζ = 1/8*": [-25, 19, 19, 26, 76, 77, 96, 112, 130, 140, 185, 186, 293, 296, 308, 321, 323, 328, 520, 523, 619, 624, 640, 703], "ζ = 1/4*": [17, 35, 35, 45, 61, 76, 90, 118, 137, 137, 184, 184, 291, 297, 307, 321, 323, 328, 524, 524, 619, 622, 638, 706], "ζ = 3/8*": [27, 38, 47, 57, 57, 80, 88, 120, 133, 143, 181, 184, 289, 299, 306, 321, 322, 328, 525, 529, 620, 620, 637, 709], "ζ = 1/2": [24, 36, 55, 56, 68, 73, 92, 121, 129, 145, 180, 184, 289, 301, 305, 321, 322, 328, 526, 531, 618, 620, 637, 710]}}, "density_of_states": {"bin_width_cm-1": 40, "percent_of_modes": [8, 10, 12, 8, 8, 0, 0, 16, 9, 0, 0, 0, 1, 7, 0, 10, 4, 3, 0], "percent_imaginary": 2.2}, "mean_frequency_cm-1": null, "zero_point_energy_meV_per_atom": null, "vibrational_entropy_J_per_K_mol_atoms": null, "isochoric_heat_capacity_J_per_K_mol_atoms": null}, "ground_state": {"method": "r²SCAN", "program": "our DFT code", "energy_above_hull_meV_per_atom": 9, "magnetic_order": "none"}, "notes_on_the_results": {"notes": ["There are imaginary modes at 3 of the 6 wavevectors that were calculated. The lowest calculated mode is 32i cm⁻¹ at Γ. It has 100% of its kinetic energy on F. F moves furthest. So the crystal would distort at 0 K, unless zero-point motion prevents it. Heat can make such a structure stable, which harmonic phonons can't show.", "The sums over the modes don't count as values, since they need every mode to be real. With every imaginary mode, which is 2.2% of all, taken as a real one of the same size, the sums over the zone give a mean frequency of 277 cm⁻¹, a zero-point energy of 51.6 meV per atom, and at 298 K an entropy of 30.7 and a heat capacity of 20.6 J/(K·mol of atoms). The lowest gap in the spectrum runs from 147 to 161 cm⁻¹.", "The remaining notes are on the crystal's structure and ground state.", "The crystal's relaxation moved far from the starting structure.", "The crystal lies 9 meV per atom above another structure of this formula, one from Alexandria in space group R-3."]}, "run_times": {"this_property": ["Our DFT code, r²SCAN single point, 19 runs (8 atoms, 6×6×6 k-mesh): 12 to 25 s each on 4 vCPUs, summing to 6.5 min.", "Our DFT code, r²SCAN single point, 50 runs (16 atoms, 108 k-points): 9 to 13 s each on 16 vCPUs (AMD EPYC), summing to 9.0 min.", "Our DFT code, r²SCAN DFPT permittivity and Born charges with their ground state (8 atoms, 6×6×6 k-mesh, further k-points of its own for the field's response): 2.0 min on 4 vCPUs (Intel Xeon Platinum 8488C).", "phonopy, phonon spectrum and thermal properties from given force constants (8 atoms): 4 s on 4 vCPUs (AMD EPYC).", "phonopy, phonon density of states from given force constants (8 atoms): 3 s on 4 vCPUs (AMD EPYC).", "phonopy, phonon dispersion from given force constants (8 atoms): 2 s on 4 vCPUs (AMD EPYC).", "Together these used 3.0 vCPU-hours."]}}